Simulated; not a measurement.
{"formula": "Ba2Ge2Te5", "space_group": "Pna2_1", "property": "point defect", "of": {"defect": "O on Te's site", "site": ["Te", "4a", 0.0551, 0.6774, 0.9483]}, "method": {"name": "r²SCAN+rVV10 supercell at one k-point, searched from several starting structures in PBEsol, corrected for its size, and set against HSE06's band edges", "program": "VASP 6.6.1, with our DFT code for the band edges and the permittivity, and pydefect 0.10.1 for the correction"}, "notes": ["O₂ is taken as no richer than at 1000 K and 1 bar, and all else is at 0 K.", "The remaining notes are on the crystal's structure and ground state.", "Without spin–orbit coupling, a narrow gap in r²SCAN+rVV10 of a compound of Sb, Te, Hg or Tl can be too wide as well as too narrow."], "caution": "Some of these results are doubtful; see the notes after them.", "structure": {"cell": {"a": 13.426, "b": 9.211, "c": 9.993}, "sites": [["Ba", "4a", 0.1658, 0.1044, 0], ["Ba", "4a", 0.181, 0.0613, 0.4829], ["Ge", "4a", 0.0223, 0.3213, 0.6901], ["Ge", "4a", 0.0634, 0.5246, 0.3563], ["Te", "4a", 0.0044, 0.9545, 0.2382], ["Te", "4a", 0.0551, 0.6774, 0.9483], ["Te", "4a", 0.0811, 0.7013, 0.5549], ["Te", "4a", 0.2116, 0.3766, 0.2624], ["Te", "4a", 0.2151, 0.3441, 0.7178]], "relaxed_in": "r²SCAN+rVV10", "starting_structure": "a calculated one from the Materials Project"}, "values": {"host_band_gap_eV": 1.35, "stable_charges": [0, -2], "transition_levels": [{"charges": "0/-2", "above_valence_band_eV": 1.28, "below_conduction_band_eV": 0.07}], "formation_energy_with_fermi_level_at_valence_band_top_eV": {"+2": 1.61, "0": 1.13, "-1": 2.65, "-2": 3.69}, "formation_energy_with_fermi_level_in_mid_gap_eV": 1.13, "growth_for_these_energies": {"favours_the_defect": "most", "chemical_potentials_from_elements_at_0_K_eV": {"O": -2.89, "Te": -0.2}, "in_equilibrium_with": ["elemental Ge", "solid BaGe₄O₉ from the Materials Project", "solid Ba₃Ge₂O₄Te₃ from our own calculations"]}, "capture_of_a_carrier": {"charge_before": -2, "captures": "hole", "zero_phonon_line_eV": 1.03, "relaxation_energy_eV": 0.46, "mean_phonon_energy_meV": 17, "huang_rhys_factor": 26.9, "classical_barrier_to_nonradiative_capture_eV": 0.18, "emission_peak_if_radiative_eV": 0.57, "emission_width_at_300_K_eV": 0.37}}, "ground_state": {"method": "r²SCAN+rVV10", "program": "our DFT code", "energy_above_hull_meV_per_atom": 0, "magnetic_order": "none"}, "notes_on_the_results": {"notes": ["Charges from +2 to −2 were calculated, in a supercell of 72 atoms whose images lie 13.6 Å apart. There, at one mean-value k-point, away from Γ, VASP relaxed 20 defect structures with PBEsol, and then, with r²SCAN+rVV10, the best at each charge that the defect held. A relaxation stops, often at its first step in the second functional, once it is predicted to gain under 4 meV more in the first or 8 meV in the second, and that gain is counted. One that runs out of steps may have up to 50 meV left. The size correction (after Kumagai and Oba) uses a static permittivity of 13.5 to 14.6 by axis. Of three sites it is on the one that is lowest at a charge of 0, by 0.12 and 0.21 eV in PBEsol. Its other charges were started only there, and on another site its levels may differ. Of the five sites that Te has, only three were calculated.", "Aligned by the mean electrostatic potential, HSE06's valence-band top lies 0.24 eV below r²SCAN+rVV10's, and its conduction-band bottom 0.14 eV above r²SCAN+rVV10's, whose gap is 0.96 eV with the supercell's settings. These values leave out spin–orbit coupling, which narrows the ground state's gap by 0.04 eV. Unless it is said below, a deep level stays put while those edges move, so its depth changes by that edge's shift.", "The level (0/−2) takes more than one electron at once (negative U), and there the charge −1 lies 0.25 eV higher. No positive state was found to be stable in the gap (though the crossing (+2/0) lies only 0.24 eV inside the valence band).", "At a charge of 0, it has 2 Ge at 1.85 Å, where Te had 2 Ge at 2.62 Å, and lies 0.9 Å off the site. At a charge of −2, it has 2 Ge at 1.81 to 1.95 Å, where Te had 2 Ge at 2.62 Å, and lies 1.3 Å off the site, and one Ge atom has moved 1.1 Å towards the defect's site.", "At a charge of +2 it or the atoms near it can rearrange, but the best such structure that was found misses being stable by 0.48 eV where it comes nearest: it has 1 Ge at 1.81 Å and 1 Te at 2.00 Å, where Te had 2 Ge at 2.62 Å (of which 1 Ge is now 5.10 Å away), and lies 2.4 Å off the site, and one Te atom has moved 2.5 Å towards the defect's site.", "At a charge of −2 the defect can capture a hole from the valence-band top, which frees 1.03 eV. The atoms then move, by 9.3 amu^½ Å in mass-weighted distance, and give 0.46 eV to phonons, so the emission peaks at 0.57 eV. Of that relaxation, 0.06 eV is the correction for the cell's size, mostly for the ions' polarisation beyond it. The motion and its forces are only those within the cell. By the forces that set off that motion, the phonons' mean energy is 17 meV, and so the Huang–Rhys factor is 27. That makes the band 0.21 eV wide at half its height in the cold, and 0.37 eV at 300 K. The two states' parabolas cross 0.18 eV up, which is the classical barrier to capture without light. Any error in HSE06's gap passes into these energies. This capture is at the level (−1/−2), 1.03 eV above the valence-band top and 0.31 eV below the conduction-band bottom. That isn't among the levels above, since the state at a charge of −1 misses being stable by 0.25 eV where it comes nearest. In that state, with one unpaired electron and 53% of the atoms' spin on two Ge and two Te, it has 2 Ge at 1.83 to 1.90 Å, where Te had 2 Ge at 2.62 Å, and lies 1.2 Å off the site. Stiff modes rule the phonons' mean energy, so the Huang–Rhys factor is a lower bound. In our tests in GaN, this method's emission peaks were 0.15 to 0.9 eV too low.", "That near the conduction-band bottom, and at so high a charge, (0/−2) may not lie in the gap at all, given the error of the correction for the cell's size.", "The level (0/−2) lies inside r²SCAN's own conduction band, and would leave the gap if it moved with that edge to HSE06's. An electron that might trap itself beside it wasn't sought. Only the nearest neighbours are listed, so longer bonds may be left out."], "on_the_method": {"known_error": "This sort of defect wasn't checked systematically, but donors' levels deeper than 0.1 eV were 0.4 eV from measured ones on average, and anion vacancies' 0.6 eV; formation energies were 0.5 eV off for Schottky and Frenkel pairs, nearly all in halides, and a like calculation of neutral oxygen vacancies was 0.8 eV off."}}, "run_times": {"this_property": ["Our DFT code, r²SCAN single point (36 atoms, 8 k-points): 46 s on 4 vCPUs (AMD EPYC).", "Our DFT code, r²SCAN single point (36 atoms, 36 k-points): 34 s on 16 vCPUs (AMD EPYC).", "Our DFT code, r²SCAN single point with band energies, 4 runs (36 atoms, 8 k-points): from 39 s (bands at 14 k-points) to 1.8 min (bands at 53 k-points) on 16 vCPUs (AMD EPYC), summing to 4.3 min.", "Our DFT code, HSE06 single point with band energies (36 atoms, 4 k-points, bands at 3 k-points): 6.3 min on 32 vCPUs (Intel Xeon).", "Our DFT code, r²SCAN single point with band energies (36 atoms, 24 k-points, bands at 4 k-points): 44 s on 16 vCPUs (Intel Xeon).", "Our DFT code, r²SCAN DFPT Γ-point phonons, permittivity and Born charges with their ground state (36 atoms, 24 k-points, further k-points of its own for the field's response): 23 min on 16 vCPUs (Intel Xeon).", "pydefect, finite-size charge corrections, 19 runs: 2 to 3 s each on 4 vCPUs (AMD EPYC), summing to 43 s.", "Its runs, timed or not, include those on the perfect crystal, and any on an element, but not those behind its hull of competing phases."]}}